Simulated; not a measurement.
{"material": "amorphous Al₃O₃N", "defect": "interstitial Li", "method": "These results are calculated by density functional theory, in the hybrid HSE06 unless a key names another functional. The film is modelled by 6 periodic cells, with no surface, which were chosen from 12 for a low energy and a wide gap. First the learned potential PET-MAD-S 1.6 quenched them from the melt at about 60 K/ps, with springs to keep hot anions from pairing. r²SCAN then aged each by keeping whichever of over 100 local disturbances lowered it, and r²SCAN+rVV10 relaxed it to zero stress. Plain r²SCAN then relaxed its atoms once more. Each site is a random hollow of a cell. The film only relaxes about the defect, and isn't melted or annealed with it, so an impurity that was there during growth may be bonded otherwise. The search can move the defect by a bond or more, and to another place at each charge. Our plane-wave PAW DFT code relaxed each charge at fixed volume and spin, first in r²SCAN (500 eV) from distorted starts and from the neighbouring charges' structures, and then in HSE06 (450 eV) from the best of those, at the k-point (¼, ¼, ¼), with Γ too for the band edges. Spin–orbit coupling and zero-point motion are left out. Charged cells have Kumagai and Oba's correction, and vertical levels that of Gake et al., both in our own code, with the film's dielectric constants from perturbation theory in r²SCAN, at Γ in one to three of its cells.", "known_error": "In our tests, mostly on vacancies, H and main-group guests in oxides and nitrides, a site's thermodynamic level in HSE06 moved by 0.05 eV in VASP at the same structures (root mean square), by 0.2 in a cell four times as large, and by 0.2 with 60% more starts, which moved a mean of six sites by 0.1. Most hardly moved, and a few by 1 eV or more. Those starts moved HSE06's vertical levels by 0.4 eV, and formation energies in both HSE06 and r²SCAN by 0.2, apart from two sites in Si₃N₄. Where we compared them, HSE06's gaps of such cells lay from about 1.5 eV under measured ones (SiO₂ and AlN) to about 1 over (Nb₂O₅), so whether a level near an edge is in a real film's gap isn't settled.", "check_against_measurements": "We found no measured level of an identified defect in an amorphous nitride. In HSE06, eleven vertical levels in amorphous oxides were 0.9 eV from measured absorption, photoemission and detrapping energies (root mean square), which misses our bar of 0.6, though an absorption also has the attraction that these leave out. The error in a change was 1.2 eV, against 2.1 for predicting none. HSE06's thermodynamic levels in two silicate glasses failed against redox potentials in melts: under 80% of pairs were in order, and changes were worse than predicting none. A melt compensates each charge and these cells don't, and the errors follow the defect's charge, by about 1 eV for each unit.", "definitions": "A level is the Fermi level at which two relaxed charges are equal in energy, whatever barrier lies between them. A vertical level keeps the atoms of its first charge, and has no attraction between electron and hole. Each method's edges are its own highest filled and lowest empty levels of the same cell with nothing added. They can be tail states, and they and the film's own traps can lie on the miscoordinated atoms that a fast quench leaves. U is the level at which a charge gains an electron less that at which it loses one. It is given only at sites where every carrier is on or beside the defect, and the spin on the Li changes in both steps with no bond between anions made or broken, so its mean needn't be the difference of the mean levels. A carrier counts as spread if under about half of it lies in a sphere of 15 atoms' volume. So small a cell can't hold a shallow, hydrogen-like state. A state with no unpaired electron is spin-restricted. Each method has its own state of each charge, which is the lowest that it found, except that one with a spread carrier has to be 0.7 eV lower to count, and one with a carrier trapped elsewhere 0.5 eV. Charges that weren't tried can be lower, as the film itself can trap further carriers. A bond is any contact within 0.45 Å of the covalent radii's sum that no third atom bridges at over 80°. Formation energies have the Fermi level at the method's own valence edge, and exchange atoms with bcc Li. They leave out what the glass itself gained, where undoing the defect shows a gain. If the Li held all the change, its formal valence would be the charge. An atom's spin or share is that in its Voronoi cell.", "charges_tried": ["+1", "0"], "site": "5 of 6", "place_angstrom": [7.33, 0.68, 9.76], "the_host_cells_atoms_by_number_of_bonds_in_r2scan": {"Al": {"4": 36, "5": 11, "6": 1}, "N": {"3": 1, "4": 15}, "O": {"2": 4, "3": 42, "4": 2}}, "structure_before_relaxing_made_from_the_r2scan_host": {"lattice_angstrom": [[10.747, 0.063, -0.013], [0.063, 10.607, -0.083], [-0.013, -0.084, 10.771]], "positions_angstrom": {"Al1": [4.97, 9.15, 8.51], "Al2": [7.06, 2.81, 0.68], "Al3": [4.66, 8.44, 1.82], "Al4": [0.0, 4.82, 3.97], "Al5": [1.04, 0.52, 3.96], "Al6": [10.38, 3.43, 6.96], "Al7": [1.44, 8.41, 1.84], "Al8": [4.09, 1.99, 5.47], "Al9": [0.85, 1.63, 9.69], "Al10": [5.42, 4.84, 6.06], "Al11": [10.29, 10.41, 0.1], "Al12": [6.52, 3.32, 3.67], "Al13": [8.09, 8.86, 5.52], "Al14": [4.03, 7.39, 6.82], "Al15": [5.73, 10.06, 4.16], "Al16": [8.5, 2.11, 8.92], "Al17": [7.48, 10.3, 1.66], "Al18": [2.21, 3.86, 5.64], "Al19": [1.38, 2.98, 1.75], "Al20": [2.85, 3.93, 10.62], "Al21": [6.45, 6.98, 9.17], "Al22": [5.55, 5.58, 1.44], "Al23": [3.93, 1.57, 8.52], "Al24": [3.11, 9.58, 5.5], "Al25": [1.36, 7.62, 8.22], "Al26": [2.93, 4.55, 7.99], "Al27": [8.13, 5.8, 4.82], "Al28": [8.09, 5.38, 10.43], "Al29": [6.74, 0.98, 6.61], "Al30": [8.04, 4.92, 7.69], "Al31": [2.77, 5.56, 2.85], "Al32": [5.24, 0.34, 0.28], "Al33": [8.39, 7.1, 2.32], "Al34": [9.85, 7.68, 10.35], "Al35": [8.19, 9.63, 8.49], "Al36": [1.31, 1.1, 6.67], "Al37": [2.24, 10.04, 9.14], "Al38": [3.59, 6.93, 9.96], "Al39": [9.07, 2.25, 4.69], "Al40": [5.78, 6.73, 4.04], "Al41": [5.72, 4.04, 9.25], "Al42": [9.47, 7.08, 7.56], "Al43": [1.74, 6.68, 5.58], "Al44": [10.71, 9.27, 6.23], "Al45": [2.51, 0.35, 1.35], "Al46": [9.08, 4.17, 2.27], "Al47": [4.35, 2.81, 2.24], "Al48": [9.7, 10.02, 3.06], "N49": [9.24, 5.75, 3.33], "N50": [5.91, 3.66, 1.81], "N51": [2.95, 3.99, 1.75], "N52": [4.0, 3.32, 9.25], "N53": [6.61, 4.83, 4.68], "N54": [4.24, -0.02, 9.52], "N55": [9.12, 3.63, 8.21], "N56": [8.16, 6.39, 8.83], "N57": [1.42, 10.25, 5.49], "N58": [4.75, 7.25, 8.58], "N59": [3.85, 3.96, 6.37], "N60": [9.0, 8.8, 7.11], "N61": [6.22, 5.45, 10.39], "N62": [1.72, 5.2, 4.48], "N63": [1.32, 0.25, -0.03], "N64": [2.1, 1.23, 8.31], "O65": [7.52, 2.08, 5.53], "O66": [9.13, 9.28, 9.92], "O67": [1.01, 9.34, 7.9], "O68": [10.09, 1.07, 3.94], "O69": [2.93, 7.86, 5.21], "O70": [4.04, 9.2, 6.99], "O71": [0.74, 9.66, 2.88], "O72": [10.42, 1.7, 6.7], "O73": [3.06, 9.29, 1.68], "O74": [5.86, 9.45, 1.0], "O75": [5.13, 6.57, 5.79], "O76": [7.7, 0.71, 8.09], "O77": [1.78, 1.45, 2.58], "O78": [8.43, 8.83, 2.4], "O79": [6.71, 9.99, 5.69], "O80": [4.35, 7.02, 0.79], "O81": [6.93, 2.8, 9.66], "O82": [8.91, 5.81, 6.4], "O83": [6.84, 1.05, 0.6], "O84": [5.02, 1.48, 6.99], "O85": [0.05, 3.76, 2.51], "O86": [1.3, 4.02, 7.21], "O87": [2.51, 6.42, 7.27], "O88": [9.2, 0.27, 1.57], "O89": [2.66, 5.43, 9.67], "O90": [10.09, 3.72, 5.17], "O91": [0.35, 7.38, 6.38], "O92": [10.68, 6.99, 8.93], "O93": [6.71, 6.59, 2.32], "O94": [8.23, 2.95, 3.2], "O95": [8.49, 3.98, 0.65], "O96": [4.47, 5.87, 3.07], "O97": [2.22, 2.11, 5.33], "O98": [6.73, 0.32, 3.23], "O99": [5.18, 8.48, 3.53], "O100": [2.46, 8.22, 9.53], "O101": [0.21, 8.56, 0.61], "O102": [9.58, 9.32, 4.72], "O103": [4.84, 2.6, 3.97], "O104": [6.29, 4.57, 7.62], "O105": [1.75, 6.79, 2.25], "O106": [9.85, 1.3, 9.79], "O107": [1.32, 3.09, -0.06], "O108": [6.67, 8.85, 8.88], "O109": [7.43, 7.43, 4.73], "O110": [4.07, 1.28, 1.29], "O111": [8.97, 6.67, 0.65], "O112": [4.11, 0.18, 4.8], "Li113": [7.33, 0.68, 9.76]}}, "gap_in_hse06_ev": 4.52, "gap_in_r2scan_ev": 3.7, "levels": [{"charges": "+1/0", "above_valence_edge_in_hse06_ev": 4.98, "below_conduction_edge_in_hse06_ev": -0.46, "above_valence_edge_in_r2scan_ev": 4.34, "notes_on_hse06": ["Here it lies above the conduction edge, so charge 0 is at best metastable."]}], "vertical_levels": [{"from_charge": "0", "to_charge": "+1", "above_valence_edge_in_hse06_ev": 2.98, "below_conduction_edge_in_hse06_ev": 1.55}], "states_in_hse06": [{"charge": "+1", "unpaired_electrons": 0, "lowest_of_the_charges_tried_at_fermi_levels": "throughout the gap", "formation_energy_in_r2scan_ev": -2.82, "correction_included_in_hse06_ev": 0.19, "bonds_of_the_added_Li": "O at 1.77, O at 1.86, O at 1.96, N at 2.24 Å", "unpaired_electrons_tried_in_either_method": [0], "starts": {"HSE06": 1, "r²SCAN": 7}, "largest_force_ev_per_angstrom": 0.033, "relaxed_positions_of_atoms_that_moved_over_0.15_angstrom": {"Al6": [10.36, 3.59, 6.91], "Al9": [1.0, 1.59, 9.75], "Al12": [6.44, 3.45, 3.57], "Al16": [9.17, 1.83, 8.33], "Al32": [5.2, 0.33, 0.45], "N52": [3.88, 3.4, 9.2], "N54": [4.56, 0.13, 9.52], "O65": [7.68, 2.06, 5.66], "O72": [10.45, 1.75, 7.0], "O81": [6.59, 2.78, 9.67], "O106": [10.04, 1.17, 9.69], "Li113": [6.62, 1.03, 9.44]}}, {"charge": "0", "unpaired_electrons": 1, "carriers": "on or beside the defect", "formation_energy_in_r2scan_ev": 1.52, "bonds_of_the_added_Li": "O at 1.74, O at 1.84, O at 1.91, Al at 2.90 Å", "atoms_with_most_spin": [{"atom": "Li113", "spin": 0.21}, {"atom": "Al23", "spin": 0.17, "from_the_added_atom_angstrom": 2.9, "bonds": "N at 1.91, N at 1.95, O at 1.96, N at 1.99, Li at 2.90 Å"}, {"atom": "Al32", "spin": 0.14, "from_the_added_atom_angstrom": 2.5, "bonds": "O at 1.80, O at 1.81, O at 1.85, N at 1.86 Å"}, {"atom": "N54", "spin": 0.14, "from_the_added_atom_angstrom": 3.1, "bonds": "Al at 1.80, Al at 1.86, Al at 1.96, Al at 1.99 Å"}], "unpaired_electrons_tried_in_either_method": [1], "starts": {"HSE06": 1, "r²SCAN": 12}, "largest_force_ev_per_angstrom": 0.034, "relaxed_positions_of_atoms_that_moved_over_0.15_angstrom": {"Al6": [10.42, 3.57, 6.89], "Al9": [1.01, 1.55, 9.75], "Al12": [6.44, 3.44, 3.57], "Al16": [9.22, 1.81, 8.28], "Al23": [4.05, 1.51, 8.66], "N54": [4.09, -0.23, 9.6], "O65": [7.69, 2.05, 5.67], "O72": [10.47, 1.72, 6.95], "O76": [7.84, 0.64, 8.06], "O81": [6.85, 3.01, 9.68], "O106": [10.04, 1.15, 9.67], "Li113": [6.83, 1.29, 9.45]}}]}